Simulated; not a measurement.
{"formula": "Zn8Al", "space_group": "I4/mmm", "property": "relaxed structure and formation energy", "method": {"name": "r²SCAN", "program": "dft", "known_error": "On alloys and other crystals with few anions or none in our tests, it missed measured formation enthalpies by 0.05 eV per atom and volumes by 1.5% on average. Its competing phases and elements may have used any of our builds. Put on one zero, their energies agreed within 0.13 meV per atom in nine of ten, but about one magnetic run in fifty ended in another state."}, "notes": ["A learned potential took the relaxation's first steps, and DFT finished it. No distortion of lower symmetry was looked for, except any that an order of spins or orbitals brings, so the crystal may be unstable against one.", "The hull is built from a list of measured and predicted phases of these elements, in the same method. Most of those were relaxed by a learned potential and then loosely by DFT, which in a few left the potential's cell as it was.", "The states at the Fermi level are averaged over about 0.1 eV.", "A label such as Zn1 counts that element's sites, in the structure's order.", "The formation energy is relative to hcp Zn and fcc Al."], "structure": {"cell": {"a": 10.246, "c": 2.569}, "sites": [["Zn", "8h", 0.3317, 0.3317, 0], ["Zn", "8i", 0.3338, 0, 0], ["Al", "2a", 0, 0, 0]], "relaxed_in": "r²SCAN", "before_relaxation": {"source": "a calculated one from the Alexandria database", "space_group": "I4/mmm", "cell": {"a": 10.414, "c": 2.606}, "sites": [["Zn", "8h", 0.3319, 0.3319, 0], ["Zn", "8i", 0.3333, 0, 0], ["Al", "2a", 0, 0, 0]]}}, "values": {"formation_energy_eV_per_atom": 0.046, "energy_above_hull_meV_per_atom": 46, "cohesive_energy_eV_per_atom": 1.66, "band_gap_eV": 0.0, "states_at_fermi_level_per_eV_per_atom": 0.24, "unenhanced_sommerfeld_coefficient_mJ_per_K2_per_mol_of_atoms": 0.57, "density_g_per_cm3": 6.77, "volume_Å3_per_atom": 14.99, "magnetic_order": "none", "dimensions_of_bonding": 3, "is_polar": false, "nearest_neighbours_Å": {"Al–Al": 2.57, "Zn–Zn": 2.57}, "neighbours": {"Zn1": "8 Zn (2 at 2.57, 2 at 2.69 and 4 at 2.74 Å) and 2 Al at 2.76 Å", "Zn2": "10 Zn (2 at 2.57, 4 at 2.73 and 4 at 2.74 Å)", "Al": "2 Al at 2.57 Å and 8 Zn at 2.76 Å"}, "lowest_mixture_of_other_formulas": [{"formula": "Zn", "share_of_atoms": 0.889}, {"formula": "Al", "share_of_atoms": 0.111}], "energy_above_that_mixture_meV_per_atom": 46}, "notes_on_the_results": {"notes": ["Another structure of this formula, one from Alexandria in space group I4/mmm too but with its atoms arranged differently, lies 13 meV per atom below the crystal. That structure has a formation energy of 0.034 eV per atom and 14.6 Å³ per atom, and is listed with 9 atoms in its primitive cell. On its own mesh of k-points, that structure's gap is zero in r²SCAN.", "No lower state came from starting with parallel spins."]}, "run_times": {"relaxation_and_ground_state": ["The learned potential PET-MAD, first guess at the structure, which DFT may not use (9 atoms): 12 s on 4 vCPUs (AMD EPYC).", "r²SCAN single point, 5 runs (9 atoms): from 8 s (375 k-points, light settings) to 20 s (81 k-points, spin-polarised) on 4 vCPUs, summing to 62 s.", "r²SCAN relaxation, 2 runs (9 atoms): 8 s (625 k-points, 4 steps) and 9 s (375 k-points, 5 steps) on 16 vCPUs (AMD EPYC).", "r²SCAN single point with band energies (9 atoms, 375 k-points, bands at 176 k-points): 10 s on 16 vCPUs (Intel Xeon).", "Together these used 12 vCPU-minutes."]}}